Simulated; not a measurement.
{"formula": "ZrAgB", "space_group": "P-3m1", "property": "optical response and colour of a metal", "method": {"name": "r²SCAN", "program": "dft", "known_error": "In our tests on 21 metals, its reflectance near 633 nm missed the measured one by 4 percentage points in the median, but by 19 to 28 in copper, TiN and AuAl₂, and in an earlier test by 38 in VN."}, "notes": ["The spectrum is that of independent particles, without local fields or spin–orbit coupling. The free electrons' damping isn't calculated, but taken as 0.1 eV. The transitions between bands are smeared by 0.1 eV, and their lifetimes, which would smooth peaks and dips, are left out.", "A reflectance is a flat surface's at normal incidence, and the colour is that of its mirror reflection in daylight. They and ε are means over polarisations. The film is free-standing and has that mean ε, and the sunlight is AM1.5G. The sphere is far smaller than the wavelength, and a value for a range is a mean over photon energy.", "r²SCAN puts the filled d bands of Ag too high, so any transitions from them begin too low, in a true metal by some tenths of an eV.", "The lowest plasmon is taken as the first energy at which ε₁ rises through zero with an ε₂ under 2, or under 5 if that zero is sharp. The strongest peak of energy loss can lie far higher. Over 8 eV ε₁ often grazes zero, so the plasmon can be many eV wide, and another zero could have counted. Its energy hasn't been tested against measurement."], "structure": {"cell": {"a": 3.18, "c": 10.374}, "sites": [["Zr", "2c", 0, 0, 0.1646], ["Ag", "2d", "1/3", "2/3", 0.394], ["B", "2d", "1/3", "2/3", 0.9992]], "relaxed_in": "r²SCAN", "starting_structure": "a calculated one from the Alexandria database"}, "values": {"unscreened_plasma_energy_of_free_electrons_eV": 2.77, "least_unscreened_plasma_energy_over_polarisations_eV": 2.07, "polarisation_of_plasmon_and_onset": "across c", "lowest_plasmon_eV": 15.83, "interband_onset_eV": null, "reflectance_percent": {"450 nm": 47, "550 nm": 50, "633 nm": 62, "650 nm": 64}, "permittivity_at_633_nm": {"ε1": -8.2, "ε2": 16}, "interband_ε2": {"0.5 eV": 132, "0.75 eV": 65, "1 eV": 32, "1.25 eV": 29, "1.5 eV": 27, "2 eV": 14, "3 eV": 10, "5 eV": 6.5}, "plasmonic_quality_−ε1/ε2_at_633_nm": 0.52, "colour_CIELAB": {"L*": 77, "a*": 8, "b*": 6, "C*": 10}, "sunlight_absorbed_by_an_opaque_piece_percent": 41, "daylight_through_a_10_nm_film_percent": 34, "width_of_hyperbolic_range_eV": 0.0, "absorption_of_a_small_sphere_in_water_um2_per_um3": {"400 to 700 nm": 20, "700 to 1350 nm": 4.5}, "mean_interband_ε2_from_800_to_2500_nm": 50}, "ground_state": {"method": "r²SCAN", "program": "dft", "energy_above_hull_meV_per_atom": 79, "magnetic_order": "none"}, "notes_on_the_results": {"notes": ["The free electrons' plasma energy is 2.77 eV (3.1 across c and 2.1 along c). The plasmon is given for light polarised across c, where the crystal conducts best. That polarisation's ε₁ first rises through zero at 0.22 eV, but with an ε₂ of 160 that is too damped to count as a plasmon. The lowest zero that is sharp, or has little loss, is the plasmon at 15.83 eV.", "Up to 8 eV, the mean ε₂ of the transitions between bands has local peaks of 134 at 0.5 eV, 12 at 3.6 eV and 7.9 at 6.4 eV. For light polarised across c, the ε₂ of the transitions between bands is already over 1 at 0.3 eV, the lowest energy that is looked at, so no onset is given. A clear window, in which it stays under 1 just above the plasmon, is looked for only where the plasmon lies under 5 eV.", "Between 0.5 and 5 eV, a small sphere of it in water absorbs with its most prominent peak at 3.12 eV, where its cross-section for each volume is 31 μm² per μm³ and ε is −0.68 + 9.7i for the polarisation that absorbs most. By 5 eV that cross-section has risen further, to 69. The sphere's plasmon needs ε₁ near −3.5 and a small ε₂.", "From 0.52 eV to 1.66 eV, ε₁ is negative for one polarisation and positive for another, and that is the widest of several such stretches. But to count as hyperbolic it has to be larger in size than ε₂ in both, and no such range is 0.05 eV wide. Within that stretch it comes nearest at 1.02 eV, where ε is −26 + 36i across c and 18 + 25i along c."]}, "run_times": {"this_property": ["r²SCAN single point with independent-particle optics (6 atoms, 960 k-points, 74 bands, k·p interpolation between the k-points): 52 s on 4 vCPUs (Intel Xeon)."]}}